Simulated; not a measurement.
{"formula": "LaP2", "space_group": "Cc", "property": "Seebeck coefficient against doping and temperature", "of": {"carriers": "electrons"}, "method": {"name": "Boltzmann equation at a constant relaxation time, on HSE06's bands with spin–orbit coupling, as our own script fitted them to its levels and r²SCAN's", "program": "The DFT code and BoltzTraP2 26.3.1", "known_error": "In our tests on 16 doped crystals with gaps under 1 eV in r²SCAN, it missed 66 measured coefficients by 20 μV/K in the median, and nine in ten by under 70."}, "notes": ["BoltzTraP2 interpolated the bands from 88 k-points that symmetry leaves distinct, and misses further points near the edges by about 4 meV.", "Each mass is that of one parabolic band with as many electrons and the same conductivity or Seebeck coefficient. Those are of the electrons alone, and count the undoped crystal's own among them.", "The values without an axis are for grains of all orientations side by side. In so low a symmetry the axes are the conductivity's principal ones, which are found anew at each doping and temperature.", "While one sign of carrier conducts, the coefficient depends on how the relaxation time changes with energy, and not on its length. The second set of values has scattering in proportion to the density of states, which in doped crystals missed measurements by more, nearly always falling short, and sometimes had the wrong sign.", "Doping only moves the Fermi level in the static crystal's bands, which is crude at 10²¹ per cm³. Phonon drag and polarons are left out, and whether the crystal can be so doped or so heated isn't calculated."], "caution": "Some of these results are doubtful; see the notes after them.", "structure": {"cell": {"a": 12.598, "b": 14.035, "c": 8.88, "beta": 134.65}, "sites": [["La", "4a", 0, 0.0376, 0], ["La", "4a", 0.1034, 0.4572, 0.9107], ["La", "4a", 0.1765, 0.2279, 0.7529], ["La", "4a", 0.3802, 0.1919, 0.5569], ["P", "4a", 0.0638, 0.1332, 0.3556], ["P", "4a", 0.2045, 0.3794, 0.3185], ["P", "4a", 0.2941, 0.129, 0.146], ["P", "4a", 0.3135, 0.0347, 0.9538], ["P", "4a", 0.3213, 0.3722, 0.6551], ["P", "4a", 0.3954, 0.3691, 0.1049], ["P", "4a", 0.4619, 0.2444, 0.3068], ["P", "4a", 0.4651, 0.1152, 0.9607]], "relaxed_in": "r²SCAN", "starting_structure": "a measured one from the Crystallography Open Database"}, "values": {"net_doping_per_cm3": [1e+18, 1e+19, 1e+20, 1e+21], "seebeck_coefficient_microvolt_per_K": {"300 K": [-422, -229, -77, -31], "600 K": [-516, -320, -147, -56], "900 K": [-568, -386, -203, -75]}, "seebeck_coefficient_with_scattering_by_density_of_states_microvolt_per_K": {"300 K": [-373, -184, -44, 8], "600 K": [-456, -261, -82, 17], "900 K": [-497, -310, -122, 12]}, "seebeck_coefficient_by_axis_microvolt_per_K": {"best conducting": {"300 K": [-420, -228, -74, -34], "600 K": [-511, -315, -140, -59], "900 K": [-563, -379, -198, -78]}, "second": {"300 K": [-421, -228, -78, -27], "600 K": [-515, -319, -145, -49], "900 K": [-564, -382, -198, -68]}, "third": {"300 K": [-427, -234, -84, -33], "600 K": [-529, -333, -162, -59], "900 K": [-582, -403, -221, -81]}}, "conductivity_over_relaxation_time_1e18_per_ohm_m_s": {"300 K": [0.05, 0.5, 4.6, 27], "600 K": [0.046, 0.46, 4.2, 25], "900 K": [0.041, 0.39, 3.6, 22]}, "conductivity_over_relaxation_time_by_axis_1e18_per_ohm_m_s": {"best conducting": {"300 K": [0.066, 0.65, 5.9, 32], "600 K": [0.059, 0.58, 5.2, 30], "900 K": [0.051, 0.48, 4.4, 27]}, "second": {"300 K": [0.056, 0.56, 5.1, 26], "600 K": [0.051, 0.51, 4.7, 24], "900 K": [0.046, 0.43, 4.0, 21]}, "third": {"300 K": [0.029, 0.29, 2.9, 23], "600 K": [0.028, 0.28, 2.8, 21], "900 K": [0.028, 0.26, 2.5, 18]}}, "undoped_seebeck_coefficient_microvolt_per_K": {"600 K": -445, "900 K": -452}, "undoped_seebeck_coefficient_with_scattering_by_density_of_states_microvolt_per_K": {"600 K": -573, "900 K": -488}, "undoped_seebeck_coefficient_by_axis_microvolt_per_K": {"best conducting": {"600 K": -422, "900 K": -443}, "second": {"600 K": -564, "900 K": -490}, "third": {"600 K": -304, "900 K": -409}}, "undoped_conductivity_over_relaxation_time_1e18_per_ohm_m_s": {"600 K": 0.00018, "900 K": 0.0096}, "undoped_conductivity_over_relaxation_time_by_axis_1e18_per_ohm_m_s": {"best conducting": {"600 K": 0.00023, "900 K": 0.012}, "second": {"600 K": 0.00019, "900 K": 0.011}, "third": {"600 K": 0.00012, "900 K": 0.0067}}, "undoped_carriers_of_each_sign_per_cm3": {"600 K": 2800000000000000.0, "900 K": 2e+17}, "fermi_level_above_the_conduction_band_bottom_eV": {"300 K": [-0.06, 0.0, 0.12, 0.39], "600 K": [-0.18, -0.06, 0.1, 0.37], "900 K": [-0.33, -0.15, 0.05, 0.35]}, "conductivity_mass_in_electron_masses": {"300 K": [0.56, 0.56, 0.61, 1.0], "600 K": [0.61, 0.62, 0.67, 1.1], "900 K": [0.71, 0.72, 0.78, 1.3]}, "seebeck_mass_in_electron_masses": {"300 K": [0.57, 0.57, 0.58, 1.0], "600 K": [0.6, 0.6, 0.64, 0.95], "900 K": [0.67, 0.67, 0.71, 0.87]}, "highest_power_factor_over_relaxation_time_1e10_W_per_m_K2_s": {"300 K": 3.4, "600 K": 10, "900 K": 17}, "doping_at_that_power_factor_per_cm3": {"300 K": 5e+20, "600 K": 5e+20, "900 K": 3e+20}, "seebeck_coefficient_at_that_power_factor_microvolt_per_K": {"300 K": -43, "600 K": -82, "900 K": -133}, "with_a_coefficient_of_at_least_100_microvolt_per_K": {"highest_power_factor_over_relaxation_time_1e10_W_per_m_K2_s": {"300 K": 3.2, "600 K": 9.7}, "doping_at_that_power_factor_per_cm3": {"300 K": 4e+19, "600 K": 3e+20}, "seebeck_coefficient_at_that_power_factor_microvolt_per_K": {"300 K": -136, "600 K": -101}}, "gap_of_these_bands_eV": 1.02}, "ground_state": {"method": "r²SCAN", "program": "dft", "energy_above_hull_meV_per_atom": 0, "magnetic_order": "none"}, "notes_on_the_results": {"notes": ["The bands are r²SCAN's, corrected by a fit to HSE06's own levels at 35 k-points. Near the edges the fit misses a point that is left out of it by about 4 meV, on average.", "The bands have a gap of 1.02 eV, against a gap of 0.73 eV in r²SCAN with spin–orbit coupling. HSE06 places f bands only roughly, so these results would be unreliable if the narrow f bands of La lay near a band edge, which this calculation doesn't tell.", "Within 0.3 eV of their bottom, the conduction bands have minima at the zone-boundary point k = (0, 1, 0) (one valley) and at a point near k = (0.2, 1, −0.2) (2 valleys, 0.24 eV higher). Here k is in the reciprocal axes of the conventional cell. Valleys with a barrier of under 15 meV between them count as one.", "The undoped crystal's own electrons and holes change the coefficient by 10 μV/K or more up to 10¹⁸ per cm³ at 900 K, and the second set's often at heavier doping and lower temperature too. Those values hang on the gap, and on giving electrons and holes the same relaxation time.", "The undoped values hang on the gap, and the coefficient above all on the assumption that electrons and holes have the same relaxation time. At 600 K they hold only for a perfect crystal, since a real one's defects can outnumber so few carriers. At 300 K the gap is too wide for the sums to give them.", "The highest power factor is sought among the dopings of 10¹⁷ to 10²¹ per cm³ that give the coefficient the carriers' own sign, and leave the Fermi level within 0.5 eV of the gap. At 300 and 600 K its coefficient is under 100 μV/K in size, so the carriers' own conduction of heat would leave a poor thermoelectric.", "The remaining notes are on the crystal's structure and ground state.", "At its size, the gap in r²SCAN is typically 20 to 40% too narrow, by our tests, and can be under half the real one."]}, "run_times": {"this_property": ["r²SCAN+SOC single point with band energies, 5 runs (24 atoms, 36 k-points): from 5.6 min (bands at 5 k-points) to 10 min (bands at 24 k-points) on 16 vCPUs (AMD EPYC), summing to 37 min.", "Gaussian-process model of a hybrid's correction to the bands, 3 runs: 1 to 2 s each on 4 vCPUs (AMD EPYC), summing to 4 s.", "HSE06+SOC single point with band energies, 3 runs (24 atoms, 8 k-points, light settings): from 49 min to 55 min (both of those: bands at 9 k-points) on 32 vCPUs (AMD EPYC), summing to 2.6 h.", "BoltzTraP2, band interpolation and Boltzmann transport (24 atoms, 30 bands, 88 irreducible k-points): 7 s on 4 vCPUs (AMD EPYC).", "BoltzTraP2, band interpolation and search for valleys (24 atoms, 30 bands, 88 irreducible k-points): 3 s on 4 vCPUs (AMD EPYC).", "Together these used 94 vCPU-hours."]}}